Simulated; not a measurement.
{"property": "core-level binding energies and their shifts (XPS)", "surface": "bare RuAl(110)", "species": "CpH (cyclopentadiene), adsorbed whole. 4 of its C are each bonded to 1 Ru of the surface.", "structure_from": "r²SCAN+rVV10 in our DFT code relaxed it, after a search with a learned potential. It's the lowest structure found in which the adsorbate stays whole, and its reactions, which may lead lower, weren't searched for. In that functional it lies at -2.25 eV from the clean slab and the free adsorbate.", "series": ["Core levels after adsorption of CpH on bare silicides and aluminides, changing the compound"], "slab": "The slab was cut from the bulk crystal, with 4 atomic layers. The lowest 2 are held at the bulk's places. Here its cell has 32 Ru, 32 Al, 5 C and 6 H in all, on 1.00 nm², which makes 1.00 of the added species per nm².", "definition": "A binding energy is the energy that takes one electron out of that atom's core shell, with the other electrons relaxed and the nuclei held, as in the main line of an X-ray photoelectron spectrum (XPS). It counts from the Fermi level. For a shift from a gas, the clean face's work function is added. A shift is this line less the other, so that a positive one is a higher binding energy. Its initial-state part is the change in the depth of the shell's Kohn–Sham level without a hole, and its final-state part is the rest, which is negative where the hole is better screened. Satellites, multiplets and vibrations are left out.", "method": "Plane-wave PAW DFT in VASP 6.6.1, in r²SCAN, RPBE and PBEsol, all on that one structure, with a cutoff of 450 eV, real-space projectors, Gaussian smearing of 0.15 eV, a Γ-centred 3×3 mesh, and the Coulomb kernel cut off across the vacuum. The PAW files are Ru, Al_GW, C and H. Each energy is the difference of two self-consistent total energies, with and without the hole (ΔSCF). The hole is spherical and has no spin, and the rest of the core is frozen. The runs have no spin. The electron goes to the Fermi level. Our own classical correction, for a charge and its mirror image with the calculated dipole, takes out the repulsion of the hole's periodic images. Charges are Bader's, from critic2, and count the hole's own. They're only a rough guide to a shift, since a hole makes its atom's basin swell, and the border between two atoms of one element moves easily. So a species' gain of Bader electrons overstates what the hole draws from the slab, most of all where its atom is bonded to the surface. A bond here is a distance within about 0.4 Å of the sum of two covalent radii.", "scale": "The calculation gives only differences, so each functional is made to match one measured line of each element, which no shift depends on: C 1s at 290.84 eV in CH4 gas (as given by Wang and Chong, 2025); Ru 3d5/2 at 280 eV from the Fermi level in ruthenium (as given by the X-Ray Data Booklet); Al 2p3/2 at 72.7 eV from the Fermi level in aluminium (as given by Preobrajenski et al., 2021).", "known_errors": "Our lab check was on faces of metals, clean and with atoms or small molecules. r²SCAN missed 19 measured shifts of the substrate's own top atoms by 0.07 eV on average, or 20% of their mean size (RPBE by 0.06 eV and PBEsol by 0.06 eV), and by 0.1 at most, and had the right sign in 15 of the 15 of 0.2 eV or more. It missed 34 binding energies by 0.20 eV on average, or 0.05% (RPBE by 0.26 eV and PBEsol by 0.27 eV), and by 0.7 at most. In a change of those from one species or surface to another it missed by 0.29 eV, or 23% of the changes' mean size. That met our own marks. It had no case like this one, with such a species on this sort of substrate, so these values' errors may be larger. The scale of Ru and Al is set in a metallic crystal, and carries over to other materials less well. On such scales r²SCAN's binding energies of gases were off from measurements by -0.1 to +0.1 eV for Sn, -1.2 to -0.3 eV for Ti, -1.1 to -0.3 eV for Cr, +0.3 to +0.4 eV for Fe and +0.2 to +0.9 eV for Co (at most 0.3%), and no other element was tested. A distance between such a line and another element's has that error too, and shifts between like compounds should be surer. On the molecules by which we chose the PAW files, r²SCAN's shifts differed on average from those of all-electron PySCF, whose whole core relaxes, by 0.05 eV for C (1%; 10 molecules; 0.03 eV in the final-state part alone), 0.34 eV for Ru (5%; 3 molecules; 0.07 eV in the final-state part alone) and 0.15 eV for Al (6%; 6 molecules; 0.09 eV in the final-state part alone). In tests on Al, Cu or Ru, a line moved by 0.02 eV on average and 0.07 at most with the holes twice as far apart, at the same coverage (6 holes, in PBEsol); by 0.01 eV on average and 0.02 at most with a finer k-mesh (6 holes, in PBEsol); by 0.04 eV on average and 0.14 at most with a cutoff of 600 eV and exact projectors (6 holes, in r²SCAN). At the top of a tall species the holes' distance moved one by 0.11 eV. No thicker slab of a metal was tested. No shift of a surface species from a free molecule was checked against measurements, and such a one also has the error of the face's vacuum level. The lines are for this coverage, and include the field of the species in the other cells. In three PBEsol tests outside metals, a quarter of the coverage moved a line by 0.14 to 0.37 eV, or 14 to 27% of the species' change to the vacuum level. A line also depends on its structure: bonds 0.02 Å shorter moved one molecule's Hf 4f by 0.22 eV.", "substrate": {"about": "Its own lines are of a hole in a supercell of 128 atoms of the bulk crystal, at the slab's calculated lattice. The scales' crystals have lattices of their own, so even a pure metal's line can differ a little from the one that sets its scale.", "binding_energy_eV": {"Ru 3d5/2": {"r²SCAN": 278.67, "RPBE": 278.71, "PBEsol": 278.68}, "Al 2p3/2": {"r²SCAN": 71.62, "RPBE": 71.71, "PBEsol": 71.67}}, "clean_face's_work_function_eV": {"r²SCAN": 4.75, "RPBE": 4.58, "PBEsol": 4.8}, "work_function_with_the_species_in_r²SCAN_eV": 4.11}, "lines": [{"line": "C 1s", "atom": "C1", "which_is": "C in CpH, bonded to H and 2 C, and to Ru of the surface", "atoms_like_it_with_itself": 4, "bond_lengths_ang": {"H": [1.08], "C": [1.43, 1.52], "surface Ru": [2.19]}, "height_over_the_clean_face's_outermost_heavy_atom_ang": 2.3, "binding_energy_eV": {"r²SCAN": 283.69, "RPBE": 283.75, "PBEsol": 283.86}, "shifts": [{"from": "free CpH's C bonded to H and 2 C (the one at 290.01 eV in r²SCAN, 1.35 and 1.50 Å from its heavy neighbours)", "eV": {"r²SCAN": -1.57, "RPBE": -1.64, "PBEsol": -1.49}, "initial-state_part_in_r²SCAN_eV": 1.23, "final-state_part_in_r²SCAN_eV": -2.8}], "in_r²SCAN": {"bader_charge_without_and_with_the_hole_e": [-0.08, -1.14], "species'_gain_of_bader_electrons_with_the_hole": 0.81, "range_of_the_like_atoms'_initial-state_shifts_from_this_one_eV": [0.0, 0.3], "correction_for_the_hole's_images_already_included_eV": -0.01}}, {"line": "C 1s", "atom": "C2", "which_is": "C in CpH, bonded to 2 H and 2 C", "atoms_like_it_with_itself": 1, "bond_lengths_ang": {"H": [1.1, 1.1], "C": [1.52, 1.52]}, "height_over_the_clean_face's_outermost_heavy_atom_ang": 2.7, "binding_energy_eV": {"r²SCAN": 284.36, "RPBE": 284.4, "PBEsol": 284.41}, "shifts": [{"from": "free CpH's C bonded to 2 H and 2 C", "eV": {"r²SCAN": -1.83, "RPBE": -1.92, "PBEsol": -1.81}, "initial-state_part_in_r²SCAN_eV": 0.83, "final-state_part_in_r²SCAN_eV": -2.66}], "in_r²SCAN": {"bader_charge_without_and_with_the_hole_e": [-0.02, -1.09], "species'_gain_of_bader_electrons_with_the_hole": 0.66, "correction_for_the_hole's_images_already_included_eV": -0.03}}, {"line": "Ru 3d5/2", "atom": "Ru3", "which_is": "surface Ru bonded to 6 Al and 4 Ru, and to 2 C of the species", "atoms_like_it_with_itself": 2, "bond_lengths_ang": {"Al": [2.56, 2.57, 2.59, 2.6, 2.66, 2.69], "Ru": [2.94, 3.03, 3.07, 3.11], "species C": [2.19, 2.26]}, "height_over_the_clean_face's_outermost_heavy_atom_ang": 0.2, "binding_energy_eV": {"r²SCAN": 278.96, "RPBE": 278.99, "PBEsol": 278.96}, "shifts": [{"from": "the substrate's own line", "eV": {"r²SCAN": 0.3, "RPBE": 0.28, "PBEsol": 0.27}, "initial-state_part_in_r²SCAN_eV": 0.27, "final-state_part_in_r²SCAN_eV": 0.03}], "in_r²SCAN": {"bader_charge_without_and_with_the_hole_e": [-1.44, -1.36], "correction_for_the_hole's_images_already_included_eV": 0.0}}], "agreement_of_the_functionals": {"shifts_whose_sign_they_agree_on": 3, "shifts_whose_sign_they_disagree_on": 0, "their_mean_span": "0.09 eV, or 8% of the shifts' mean size"}, "clean_face's_top_atoms'_binding_energies_in_r²SCAN_eV": ["Ru bonded to 6 Al and 4 Ru, 0.0 Å deep: 278.53", "Ru bonded to 8 Al and 6 Ru, 2.1 Å deep: 278.81"], "structure": {"about": "In Å, with z along the outward normal. The atoms with lines are numbered, and the rest of the species and the slab's nearest atoms follow.", "cell_ang": [[11.907, 0.0, 0.0], [-5.954, 8.42, 0.0], [0.0, 0.0, 21.0]], "atoms": ["C1 0.00 0.00 0.00", "C2 1.20 -0.82 0.45", "Ru3 2.71 0.46 -2.12", "C 0.45 1.35 -0.20", "C 2.40 0.01 0.00", "C 1.94 1.35 -0.20", "H -0.10 2.21 0.17", "H -0.95 -0.19 0.48", "H 1.20 -0.85 1.55", "H 1.21 -1.87 0.12", "H 3.35 -0.17 0.49", "H 2.48 2.22 0.17", "Ru -0.31 0.46 -2.12", "Al 1.21 -1.61 -2.35", "Al 1.20 2.55 -2.32", "Al 4.16 -1.64 -2.28", "Al 4.17 2.60 -2.31", "Al 1.20 0.49 -4.31", "Al 4.16 0.50 -4.40", "Ru 5.65 0.48 -2.31", "Al 4.18 -5.83 -2.31", "Ru 2.69 -1.61 -4.39", "Ru 2.68 2.61 -4.37", "Al -1.76 -1.65 -2.28", "Ru 5.69 4.67 -2.30", "Ru 2.67 -3.75 -2.30", "Ru -3.29 -3.70 -2.31", "Ru 5.68 -3.71 -2.31"]}, "run_times": ["the ground state of a slab in VASP, in PBEsol and then RPBE and then r²SCAN (75 atoms): 932 s on 16 vCPUs (Intel Xeon).", "a core hole of a slab in VASP, in PBEsol and then RPBE and then r²SCAN, 3 runs (75 atoms): 770 to 989 s each on 16 vCPUs (AMD EPYC, Intel Xeon)."]}